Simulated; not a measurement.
{"material": "amorphous Al₅₉Hf₄₁ oxynitride with 26% N", "family": "amorphous high-κ oxides", "design": {"base": "Al", "second": "Hf", "second_percent": 41, "third": null, "third_percent": 0, "fourth": null, "fourth_percent": 0, "nitrogen": 26}, "nominal_atomic_percent": {"Al": 23.52, "Hf": 16.34, "N": 15.64, "O": 44.5}, "method": "One cell of this glass, which learned potentials quenched from the melt and DFT then relaxed. One cell's values scatter about the glass's. Springs kept the hot anions from pairing. So fast a quench leaves more disorder than a real glass has, and the composition may really crystallise or unmix. VASP then calculated the cells in r²SCAN+rVV10 at one k-point, without spin. A cell counts as relaxed if no force is over 0.15 eV/Å. A learned potential proposes how the ions follow a strain or a field, and directions in which it slides are pinned. That can leave one cell's modulus a fifth too high. The moduli are Voigt's averages, an upper bound. Neighbours are counted within 1.32 times the cation's usual distance to its three nearest anions, and their means are over the cations. The mean bond length averages each kind of bond's median. The formation energy is from the elements' crystals and molecules, whose runs had their own cutoff and k-meshes, with no correction. The electrons' responses are plain r²SCAN's. The spectrum is of independent electrons on a finer mesh, with the empty bands raised by HSE06's shift. Tauc's line is fitted where α is 30,000 to 200,000 per cm, and no gap is given where it ends well below the cells' lowest transitions. The index is at 633 nm, from ε∞ in a finite field, with that spectrum's dispersion.", "check_against_measurements": {"summary": "Against measurements on dense films and bulk glasses of oxides and oxynitrides, this method's mean error, and its root-mean-square error in a change, were: density 1% low and 5% (45 cases); Young's modulus 18% low and 21% (29 cases); index 1% high and 3% (34 cases); dielectric constant κ 3% low and 37% (76 cases); Tauc gap 13% low and 23% (31 cases, and 1 with no value). Over amorphous materials of all sorts, they were 1% high and 2% for 50 bond lengths, and 1% high and 13% for 53 coordination numbers. No formation energy or thermal conductivity was compared.", "properties": {"density": {"bar": "met", "least_change_taken_as_resolved": "12%"}, "Young's modulus": {"bar": "missed, with an error in a change of 21% (23% among films), against a bar of 11% and 64% for predicting no change", "least_change_taken_as_resolved": "26%"}, "refractive index": {"bar": "missed, with an error in a change of 4.1% among films, against a bar of 3.5% and 19% for predicting no change", "least_change_taken_as_resolved": "7%"}, "dielectric constant κ": {"bar": "missed, with an error in a change of 37% (45% among films), against a bar of 15% and 90% for predicting no change", "least_change_taken_as_resolved": "57%"}, "Tauc gap": {"bar": "missed, with an error in a change of 23%, against a bar of 9% and 39% for predicting no change", "least_change_taken_as_resolved": "26%"}, "mean bond length": {"bar": "missed, with an error in a change of 2.7% among films, against a bar of 2% and 22% for predicting no change", "least_change_taken_as_resolved": "4%"}, "mean coordination number": {"bar": "missed, with an error in a change of 13% (15% among films), against a bar of 10% and 69% for predicting no change", "least_change_taken_as_resolved": "17%"}}}, "atoms_in_the_cell": {"Al": 24, "Hf": 16, "N": 16, "O": 44}, "density_g_per_cm3": 6.397, "youngs_modulus_gpa": 172.248, "mean_coordination": 5.1, "mean_bond_length_angstrom": 1.967, "formation_energy_ev_per_atom": -2.88, "static_dielectric_constant": 14.699, "refractive_index": 2.04, "tauc_gap_ev": 4.08, "bulk_modulus_gpa": 150.246, "shear_modulus_gpa": 65.798, "electronic_dielectric_constant": 4.02, "hse06_gap_between_levels_at_gamma_ev": 4.449, "failures": [], "structure_from_the_learned_potential": {"cubic_cell_side_angstrom": 10.489, "positions_angstrom": {"Al": [[3.566, 8.55, 1.927], [8.76, 9.088, 3.785], [8.777, 1.581, 2.731], [4.767, 0.64, 1.452], [7.218, 0.522, 0.007], [9.848, 6.151, 4.145], [3.61, 7.062, 6.685], [5.05, 4.865, 5.486], [3.514, 4.538, 8.43], [8.507, 10.485, 8.119], [2.245, 9.177, 5.211], [1.206, 1.163, 2.998], [0.56, 6.449, 9.848], [6.167, 1.881, 4.181], [5.652, 6.378, 2.84], [6.137, 9.482, 3.227], [2.436, 6.477, 3.826], [8.815, 7.956, 9.237], [9.195, 1.018, 5.41], [7.892, 4.472, 3.985], [10.301, 1.206, 0.455], [3.18, 7.018, 9.699], [8.486, 2.958, 9.528], [9.894, 8.525, 6.376]], "Hf": [[1.466, 3.808, 0.249], [9.461, 5.075, 7.059], [6.464, 5.234, 8.838], [0.574, 8.484, 1.575], [1.427, 9.274, 8.566], [5.386, 9.709, 7.145], [3.873, 3.664, 2.998], [4.178, 1.583, 8.907], [6.464, 3.101, 1.336], [3.583, 1.291, 5.31], [6.084, 8.357, 0.004], [8.39, 5.948, 0.893], [0.703, 3.432, 4.997], [7.024, 7.074, 5.708], [6.68, 2.51, 7.206], [1.002, 1.937, 8.07]], "N": [[9.149, 6.958, 5.818], [1.514, 8.008, 10.202], [2.613, 2.995, 9.085], [8.065, 3.978, 7.967], [6.182, 9.943, 1.363], [10.155, 1.839, 3.994], [4.978, 3.079, 5.036], [6.511, 5.654, 4.336], [5.037, 2.063, 2.536], [7.507, 4.296, 0.024], [9.31, 4.384, 5.098], [8.459, 1.688, 0.888], [7.524, 1.452, 8.789], [2.099, 7.733, 2.59], [4.95, 1.247, 7.084], [7.299, 6.977, 9.407]], "O": [[8.0, 0.098, 3.249], [6.8, 7.02, 1.571], [3.596, 9.865, 6.056], [7.969, 9.544, 9.774], [0.299, 0.313, 9.504], [0.171, 10.435, 1.885], [9.501, 9.762, 5.196], [2.309, 2.581, 3.769], [4.529, 5.83, 9.224], [1.028, 2.163, 1.399], [10.286, 2.774, 9.627], [0.549, 3.851, 7.058], [9.731, 1.086, 7.109], [2.747, 4.403, 1.565], [9.946, 6.534, 8.499], [5.436, 0.234, 4.341], [5.221, 7.767, 6.405], [5.494, 4.71, 1.994], [3.295, 10.246, 1.51], [2.538, 0.43, 8.431], [10.465, 5.199, 0.48], [1.044, 5.405, 4.146], [5.171, 3.477, 8.425], [1.913, 1.989, 6.214], [5.203, 9.719, 9.114], [3.639, 5.27, 6.725], [5.473, 1.652, 0.063], [7.367, 9.575, 6.994], [3.955, 5.532, 3.967], [9.552, 7.585, 0.365], [3.049, 7.888, 8.118], [2.076, 5.544, 9.385], [4.214, 7.73, 0.469], [9.676, 9.012, 8.074], [9.832, 7.822, 3.175], [7.528, 1.743, 5.494], [7.202, 8.391, 4.161], [4.894, 8.084, 3.052], [6.28, 5.416, 6.793], [2.115, 0.045, 4.107], [7.495, 2.896, 3.178], [2.641, 7.454, 5.272], [8.817, 5.408, 2.782], [1.087, 8.989, 6.537]]}}, "structure_relaxed_by_dft": {"cubic_cell_side_angstrom": 10.478, "positions_angstrom": {"Al": [[3.568, 8.539, 1.925], [8.753, 9.05, 3.777], [8.766, 1.553, 2.722], [4.756, 0.647, 1.465], [7.184, 0.529, 10.467], [9.818, 6.125, 4.148], [3.578, 7.042, 6.681], [5.052, 4.873, 5.482], [3.508, 4.528, 8.438], [8.465, 10.471, 8.095], [2.24, 9.163, 5.178], [1.202, 1.187, 3.007], [0.567, 6.459, 9.828], [6.168, 1.869, 4.169], [5.715, 6.402, 2.817], [6.164, 9.48, 3.208], [2.418, 6.456, 3.832], [8.8, 7.956, 9.21], [9.196, 1.006, 5.407], [7.854, 4.457, 4.003], [10.296, 1.225, 0.452], [3.174, 7.021, 9.693], [8.467, 2.925, 9.527], [9.896, 8.521, 6.373]], "Hf": [[1.467, 3.813, 0.245], [9.43, 5.057, 7.071], [6.449, 5.215, 8.85], [0.573, 8.495, 1.573], [1.424, 9.272, 8.55], [5.358, 9.678, 7.133], [3.88, 3.687, 3.004], [4.191, 1.56, 8.9], [6.463, 3.099, 1.339], [3.588, 1.293, 5.309], [6.087, 8.347, 10.469], [8.441, 5.927, 0.899], [0.698, 3.435, 4.999], [7.023, 7.09, 5.751], [6.645, 2.554, 7.149], [1.009, 1.943, 8.064]], "N": [[9.152, 6.953, 5.799], [1.525, 8.006, 10.201], [2.608, 2.986, 9.1], [8.055, 3.951, 7.99], [6.178, 9.946, 1.345], [10.14, 1.839, 3.993], [5.029, 3.068, 5.075], [6.5, 5.678, 4.345], [5.034, 2.077, 2.543], [7.511, 4.301, 0.035], [9.289, 4.379, 5.106], [8.443, 1.692, 0.878], [7.487, 1.447, 8.761], [2.093, 7.734, 2.6], [4.946, 1.227, 7.072], [7.264, 6.997, 9.298]], "O": [[7.983, 0.062, 3.224], [6.831, 7.026, 1.527], [3.601, 9.845, 6.015], [7.939, 9.532, 9.752], [0.331, 0.319, 9.512], [0.148, 10.446, 1.899], [9.497, 9.743, 5.178], [2.313, 2.597, 3.771], [4.516, 5.823, 9.237], [1.03, 2.177, 1.411], [10.275, 2.771, 9.636], [0.533, 3.847, 7.063], [9.726, 1.074, 7.106], [2.761, 4.407, 1.552], [9.933, 6.533, 8.486], [5.43, 0.229, 4.31], [5.192, 7.728, 6.396], [5.502, 4.725, 2.017], [3.284, 10.236, 1.501], [2.546, 0.432, 8.391], [10.465, 5.226, 0.491], [1.023, 5.391, 4.14], [5.137, 3.469, 8.414], [1.921, 2.014, 6.21], [5.183, 9.74, 9.106], [3.647, 5.257, 6.739], [5.46, 1.664, 0.078], [7.347, 9.496, 6.979], [3.915, 5.498, 4.023], [9.534, 7.607, 0.352], [3.049, 7.891, 8.112], [2.067, 5.54, 9.365], [4.214, 7.733, 0.464], [9.673, 9.02, 8.068], [9.813, 7.781, 3.143], [7.521, 1.702, 5.492], [7.192, 8.358, 4.159], [4.911, 8.069, 3.022], [6.324, 5.366, 6.782], [2.111, 0.068, 4.102], [7.489, 2.875, 3.187], [2.611, 7.435, 5.274], [8.787, 5.369, 2.778], [1.096, 8.998, 6.523]]}}, "run_times": ["melt and quench on the learned potential PET-MAD-S 1.6 (with VASP's single points, to correct its pressure), 6 runs (98 to 103 atoms): 3,254 to 13,029 s each on 4 vCPUs (AMD EPYC, Intel Xeon).", "r²SCAN+rVV10 relaxation in VASP, 6 runs (98 to 103 atoms): 322 to 605 s each on 16 vCPUs (AMD EPYC, Intel Xeon).", "r²SCAN response to a field in VASP, 4 runs (98 to 103 atoms): 940 to 1,638 s each on 16 vCPUs (AMD EPYC).", "r²SCAN+rVV10 force constants in VASP, 4 runs (98 to 103 atoms): 590 to 740 s each on 16 vCPUs (AMD EPYC).", "r²SCAN+rVV10 elastic constants in VASP, 6 runs (98 to 103 atoms): 585 to 1,064 s each on 16 vCPUs (AMD EPYC, Intel Xeon).", "HSE06 levels in VASP, 4 runs (98 to 103 atoms): 189 to 213 s each on 16 vCPUs (AMD EPYC).", "r²SCAN optical spectrum in VASP, 4 runs (98 to 103 atoms): 570 to 863 s each on 16 vCPUs (AMD EPYC)."]}